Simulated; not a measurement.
{"material": "amorphous SiO₂/largely crystalline HfO₂ with an oxide layer of La", "family": "dipole layers between amorphous silica and largely crystalline hafnia", "design": {"dopant": "La", "codopant": null, "share": 50}, "added_cations_1e14_per_cm2": {"La": 7.26}, "method": "Learned potentials made this structure. NEP89 quenched the two films, and PET-MAD relaxed them, and then, with every mass set to 25 u, melted the middle of the stack at 5000 K, held it at 3200 K for 4.5 ps, cooled it to 1400 K in 9 ps and then to 100 K, and relaxed it. r²SCAN at 500 eV (PAW, Γ point, dipole correction) then relaxed it for up to 12 steps, towards 0.12 eV/Å. Atoms tagged 0 stayed where the potentials put them, and those tagged 2 moved as one body. The undoped stacks' and crystalline oxides' values were calculated beforehand in the DFT code, with the same PAW files. A threshold shift is the vacuum step of a blank, which is the same stack with a layer of HfO₂, less this stack's.", "check_against_measurements": "This method missed its check: for six elements, differences between mean shifts were 0.32 V off, where 0.25 was allowed and predicting no change gives 0.44. That supports a large change's direction, and not its size. The other quantities are unchecked.", "limits": "There is no silicon channel, gate metal or fixed charge, and the layer was put at the interface by hand. The potentials have no explicit long-range electrostatics. PET-MAD's energies favour large dipoles more than r²SCAN's do, so it probably exaggerates differences between layers. The slab's free faces can set its gap. The melt's height is fixed by an assumed volume for each oxide, which the added thickness mostly repeats.", "note": "This is one small glass. Its step scatters from glass to glass by 0.6 to 1.2 V, depending on the layer, so only the mean of many is a prediction. A state's shares are as the DFT code divides it among the atoms, and another division would give other shares.", "zero_of_the_shifts": "The blank only adds HfO₂ to HfO₂, which should shift nothing, yet its vacuum step lies 0.26 ± 0.05 V from that of the stack with no layer, for an unknown cause. So the zero of these shifts is unsure by about that much, and those from the blank were mostly more negative than the measured ones.", "threshold_shift_of_all_cells_V": {"mean": -0.573, "standard_error": 0.06, "cells": 127, "mean_from_the_stack_with_no_layer": -0.309}, "r2SCAN": {"vacuum_step_hafnia_less_silica_eV": -0.833, "slab_gap_eV": 4.03, "highest_filled_state_shares": {"Si": 0.0, "O": 0.92, "Hf": 0.03, "La": 0.04}, "lowest_empty_state_shares": {"Si": 0.01, "O": 0.29, "Hf": 0.08, "La": 0.62}, "threshold_shift_V": -0.647, "largest_force_left_eV_per_angstrom": 0.106, "dopants": {"La": {"effective_coordination_number": 4.9, "oxygen_bond_angstrom": 2.395, "share_of_its_oxygens_on_Si": 0.61, "share_of_its_oxygens_on_Hf": 0.42}}, "Si_O_Si_bridges": 39, "oxygens_on_one_Si": 18, "O_O_bonds": 0}, "structure_from_the_learned_potentials": {"cell_angstrom": [10.5, 10.5, 30.0], "elements": "Si O Si O O O O O O Si O O Si O O O Si O O O Si O O O Si O O O O O Si O Si Si Si Si Si Si O O O O O Si Si O O O Si O O Si O Si Si O O Si O Si O O O O Si O O O O O Si O O Hf O O O O O O O O Hf Hf O Hf O O Hf O O O O O O O O O Hf Hf Hf Hf Hf Hf Hf O Hf O O O O O Hf Hf Hf Hf O O O Hf O O O Hf O O O Hf O O O O O Hf Hf O O O O Hf O Hf O O O La O O O La La La O O O La O O O La La La O O", "tags": "00101001100001000111111100000101000011100011011011010110011001000110111021122122111211212121211222121211122111121121221122221122221212211212122111111111111111111111", "positions_angstrom": [[4.132, 8.754, 6.142], [2.688, 8.373, 5.44], [8.02, 8.601, 11.513], [7.721, 10.191, 6.504], [7.608, 7.598, 12.763], [3.812, 10.216, 6.75], [1.936, 1.716, 6.261], [4.169, 2.578, 10.425], [3.322, 5.293, 13.17], [5.612, 3.394, 6.854], [0.353, 2.418, 8.35], [10.269, 0.332, 6.857], [8.254, 7.881, 8.678], [9.343, 3.173, 10.484], [8.756, 3.938, 8.113], [3.432, 5.638, 8.56], [9.342, 2.672, 8.944], [3.028, 2.728, 14.157], [5.819, 4.451, 10.924], [7.746, 0.801, 12.967], [2.99, 9.055, 11.2], [6.606, 1.864, 10.686], [9.038, 1.632, 15.09], [1.564, 6.137, 10.206], [0.407, 1.832, 6.812], [3.043, 1.366, 8.53], [9.001, 9.326, 8.66], [4.945, 4.82, 6.431], [0.233, 7.231, 5.762], [3.682, 10.448, 10.696], [9.237, 6.753, 6.2], [3.388, 7.965, 10.054], [8.638, 3.799, 6.486], [2.546, 6.866, 9.185], [3.883, 5.871, 7.006], [1.753, 7.31, 6.288], [9.484, 3.999, 11.896], [6.541, 0.712, 11.879], [3.458, 8.544, 12.671], [9.83, 2.774, 5.985], [2.514, 5.866, 6.11], [5.71, 3.415, 8.458], [0.464, 4.302, 12.344], [3.627, 4.184, 14.417], [7.04, 8.724, 6.284], [2.996, 7.734, 16.102], [9.476, 9.113, 11.947], [8.46, 1.379, 8.466], [5.673, 3.086, 10.076], [6.893, 9.725, 11.233], [4.424, 7.41, 7.03], [8.61, 6.366, 13.352], [5.634, 8.903, 5.48], [0.33, 9.863, 12.47], [9.056, 1.574, 13.485], [9.16, 6.843, 7.823], [8.917, 5.226, 5.773], [3.088, 1.355, 10.138], [8.0, 7.575, 10.234], [3.354, 1.25, 6.962], [6.888, 8.104, 7.806], [8.651, 5.416, 12.011], [7.098, 3.296, 6.189], [4.581, 2.198, 6.45], [8.854, 0.055, 7.616], [1.821, 1.914, 10.888], [5.217, 0.791, 12.755], [1.863, 7.658, 7.907], [5.776, 5.308, 17.093], [1.397, 9.487, 11.287], [5.864, 10.352, 16.964], [8.114, 7.74, 5.538], [9.136, 1.531, 24.505], [6.734, 1.529, 19.276], [8.021, 4.988, 20.723], [6.328, 1.529, 24.556], [9.137, 5.033, 24.503], [8.015, 8.479, 20.884], [1.398, 3.28, 22.744], [3.893, 8.53, 24.506], [2.791, 8.499, 20.774], [0.064, 6.371, 18.656], [4.036, 6.325, 17.078], [10.432, 10.278, 24.132], [4.717, 10.452, 15.884], [4.227, 3.368, 20.382], [3.888, 1.536, 24.501], [2.796, 6.317, 18.667], [7.765, 1.53, 23.033], [5.433, 10.301, 18.611], [3.929, 6.779, 22.547], [2.725, 0.015, 18.863], [9.143, 8.532, 24.506], [0.044, 5.026, 20.839], [5.244, 1.475, 20.635], [3.885, 5.033, 24.507], [6.326, 5.029, 24.557], [3.922, 3.287, 22.547], [6.888, 4.807, 18.817], [5.182, 6.78, 24.132], [6.692, 8.568, 19.222], [2.516, 5.031, 23.03], [9.381, 3.248, 20.471], [9.35, 6.748, 20.36], [4.086, 6.892, 20.379], [6.648, 3.28, 22.743], [10.434, 6.78, 24.128], [5.337, 8.63, 20.709], [5.276, 4.158, 14.308], [8.015, 1.52, 20.924], [0.274, 3.259, 18.916], [9.174, 3.279, 22.549], [1.379, 4.919, 19.365], [1.504, 1.602, 19.36], [7.764, 5.03, 23.032], [4.019, 10.27, 20.405], [9.176, 10.279, 22.548], [1.078, 5.031, 24.554], [7.798, 6.855, 18.851], [9.463, 10.255, 20.461], [1.077, 1.529, 24.56], [6.334, 8.532, 24.558], [6.651, 10.279, 22.74], [5.177, 3.28, 24.13], [3.147, 5.009, 15.741], [5.584, 3.167, 18.813], [6.652, 6.782, 22.746], [5.184, 10.278, 24.131], [1.401, 10.281, 22.744], [3.927, 10.277, 22.549], [10.463, 8.516, 20.258], [9.177, 6.782, 22.546], [0.069, 1.5, 20.803], [2.52, 8.531, 23.032], [2.514, 1.531, 23.033], [5.031, 7.464, 18.545], [2.8, 5.082, 20.907], [1.404, 6.782, 22.738], [8.003, 10.268, 19.034], [10.428, 3.279, 24.132], [8.27, 4.747, 17.086], [7.769, 8.53, 23.033], [1.084, 8.529, 24.555], [5.296, 5.207, 20.217], [6.808, 1.223, 17.035], [1.869, 7.236, 14.179], [7.55, 5.694, 14.394], [2.766, 3.286, 19.007], [6.927, 9.062, 16.934], [1.398, 8.537, 18.341], [2.302, 4.185, 11.153], [8.666, 6.864, 16.532], [8.746, 3.117, 13.056], [10.359, 0.914, 12.768], [8.059, 3.056, 18.938], [3.481, 0.444, 14.026], [0.109, 0.229, 18.603], [9.916, 6.784, 14.162], [10.17, 8.584, 16.747], [7.139, 3.533, 15.634], [9.112, 0.09, 16.831], [5.674, 5.78, 12.649], [2.77, 1.52, 20.947], [1.044, 9.409, 13.849]]}, "structure_after_r2SCAN": {"cell_angstrom": [10.5, 10.5, 30.0], "elements": "Si O Si O O O O O O Si O O Si O O O Si O O O Si O O O Si O O O O O Si O Si Si Si Si Si Si O O O O O Si Si O O O Si O O Si O Si Si O O Si O Si O O O O Si O O O O O Si O O Hf O O O O O O O O Hf Hf O Hf O O Hf O O O O O O O O O Hf Hf Hf Hf Hf Hf Hf O Hf O O O O O Hf Hf Hf Hf O O O Hf O O O Hf O O O Hf O O O O O Hf Hf O O O O Hf O Hf O O O La O O O La La La O O O La O O O La La La O O", "tags": "00101001100001000111111100000101000011100011011011010110011001000110111021122122111211212121211222121211122111121121221122221122221212211212122111111111111111111111", "positions_angstrom": [[4.132, 8.754, 6.142], [2.688, 8.373, 5.44], [7.978, 8.634, 11.444], [7.721, 10.191, 6.504], [7.568, 7.651, 12.701], [3.812, 10.216, 6.75], [1.936, 1.716, 6.261], [4.172, 2.576, 10.422], [3.243, 5.309, 12.93], [5.612, 3.394, 6.854], [0.353, 2.418, 8.35], [10.269, 0.332, 6.857], [8.254, 7.881, 8.678], [9.383, 3.163, 10.473], [8.756, 3.938, 8.113], [3.432, 5.638, 8.56], [9.342, 2.672, 8.944], [2.885, 2.743, 13.822], [5.821, 4.487, 10.866], [7.765, 0.764, 12.909], [3.004, 9.027, 11.108], [6.629, 1.895, 10.655], [9.135, 1.608, 14.964], [1.561, 6.177, 10.22], [0.407, 1.832, 6.812], [3.043, 1.366, 8.53], [9.001, 9.326, 8.66], [4.945, 4.82, 6.431], [0.233, 7.231, 5.762], [3.736, 10.422, 10.67], [9.237, 6.753, 6.2], [3.452, 7.96, 9.971], [8.638, 3.799, 6.486], [2.546, 6.866, 9.185], [3.883, 5.871, 7.006], [1.753, 7.31, 6.288], [9.437, 4.027, 11.864], [6.541, 0.731, 11.832], [3.441, 8.497, 12.568], [9.83, 2.774, 5.985], [2.514, 5.866, 6.11], [5.71, 3.415, 8.458], [0.403, 4.352, 12.339], [3.522, 4.165, 14.147], [7.04, 8.724, 6.284], [2.835, 7.64, 15.904], [9.459, 9.127, 11.791], [8.46, 1.379, 8.466], [5.671, 3.103, 10.071], [6.85, 9.75, 11.152], [4.424, 7.41, 7.03], [8.513, 6.358, 13.214], [5.634, 8.903, 5.48], [0.317, 9.879, 12.288], [9.082, 1.565, 13.368], [9.16, 6.843, 7.823], [8.917, 5.226, 5.773], [3.132, 1.327, 10.13], [7.95, 7.562, 10.21], [3.354, 1.25, 6.962], [6.888, 8.104, 7.806], [8.585, 5.424, 11.874], [7.098, 3.296, 6.189], [4.581, 2.198, 6.45], [8.854, 0.055, 7.616], [1.84, 1.808, 10.887], [5.232, 0.86, 12.712], [1.863, 7.658, 7.907], [5.603, 5.18, 16.822], [1.407, 9.458, 11.131], [5.687, 10.202, 16.668], [8.114, 7.74, 5.538], [8.931, 1.389, 24.192], [6.528, 1.393, 18.975], [7.821, 4.844, 20.423], [6.122, 1.387, 24.242], [8.932, 4.892, 24.189], [7.816, 8.343, 20.583], [1.192, 3.138, 22.43], [3.687, 8.388, 24.193], [2.591, 8.364, 20.452], [-0.154, 6.234, 18.338], [3.868, 6.208, 16.833], [10.226, 10.136, 23.818], [4.501, 10.293, 15.63], [4.01, 3.222, 20.07], [3.682, 1.394, 24.188], [2.6, 6.178, 18.382], [7.559, 1.389, 22.719], [5.243, 10.16, 18.307], [3.723, 6.637, 22.233], [2.541, -0.1, 18.547], [8.938, 8.39, 24.192], [-0.158, 4.892, 20.53], [5.043, 1.329, 20.331], [3.679, 4.892, 24.193], [6.121, 4.887, 24.243], [3.717, 3.145, 22.233], [6.683, 4.663, 18.535], [4.976, 6.638, 23.818], [6.494, 8.433, 18.942], [2.311, 4.89, 22.717], [9.177, 3.106, 20.163], [9.152, 6.615, 20.065], [3.883, 6.748, 20.09], [6.442, 3.139, 22.429], [10.229, 6.638, 23.814], [5.141, 8.502, 20.425], [5.161, 4.151, 14.07], [7.815, 1.377, 20.615], [0.064, 3.123, 18.612], [8.968, 3.137, 22.235], [1.165, 4.78, 19.053], [1.3, 1.47, 19.054], [7.559, 4.889, 22.718], [3.822, 10.134, 20.094], [8.971, 10.137, 22.234], [0.872, 4.889, 24.24], [7.59, 6.714, 18.583], [9.269, 10.12, 20.155], [0.872, 1.387, 24.246], [6.128, 8.39, 24.244], [6.445, 10.138, 22.426], [4.971, 3.139, 23.816], [2.974, 4.933, 15.471], [5.376, 3.029, 18.522], [6.447, 6.64, 22.432], [4.979, 10.137, 23.817], [1.195, 10.139, 22.43], [3.722, 10.135, 22.236], [10.259, 8.371, 19.968], [8.972, 6.64, 22.232], [-0.123, 1.368, 20.506], [2.314, 8.39, 22.719], [2.308, 1.389, 22.719], [4.841, 7.33, 18.278], [2.586, 4.934, 20.598], [1.198, 6.64, 22.424], [7.801, 10.13, 18.743], [10.222, 3.137, 23.819], [8.092, 4.588, 16.84], [7.564, 8.389, 22.72], [0.878, 8.387, 24.242], [5.082, 5.065, 19.927], [6.614, 1.084, 16.712], [1.742, 7.17, 13.98], [7.433, 5.671, 14.217], [2.564, 3.151, 18.683], [6.744, 8.918, 16.635], [1.232, 8.412, 18.058], [2.18, 4.104, 11.06], [8.57, 6.713, 16.341], [8.69, 3.111, 12.986], [10.349, 0.936, 12.568], [7.849, 2.909, 18.645], [3.349, 0.453, 13.791], [-0.091, 0.084, 18.322], [9.831, 6.735, 14.012], [10.038, 8.473, 16.46], [7.022, 3.419, 15.345], [8.92, -0.063, 16.549], [5.557, 5.9, 12.502], [2.568, 1.393, 20.63], [1.0, 9.416, 13.671]]}, "run_times": ["melt and quench of 2 cells with the learned potential PET-MAD, 64 runs (164 atoms): 2,375 to 5,383 s each on 4 vCPUs (AMD EPYC, Intel Xeon).", "r²SCAN relaxation, 128 runs (164 atoms): 133 to 978 s each on 16 vCPUs (AMD EPYC, Intel Xeon).", "HSE06 single point, 4 runs (164 atoms): 462 to 799 s each on 16 vCPUs (AMD EPYC, Intel Xeon)."]}